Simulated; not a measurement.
{"material": "amorphous Si₄₈Al₃₂Y₂₀ oxide", "family": "silicate glasses and oxynitrides", "design": {"base": "Si", "second": "Al", "second_percent": 32, "third": "Y", "third_percent": 20, "fourth": null, "fourth_percent": 0, "nitrogen": 0}, "nominal_atomic_percent": {"Al": 11.68, "O": 63.5, "Si": 17.52, "Y": 7.3}, "method": "One cell of this glass, which learned potentials quenched from the melt and DFT then relaxed. One cell's values scatter about the glass's. Springs kept the hot anions from pairing. So fast a quench leaves more disorder than a real glass has, and the composition may really crystallise or unmix. VASP then calculated the cells in r²SCAN+rVV10 at one k-point, without spin. A cell counts as relaxed if no force is over 0.15 eV/Å. A learned potential proposes how the ions follow a strain or a field, and directions in which it slides are pinned. That can leave one cell's modulus a fifth too high. The moduli are Voigt's averages, an upper bound. Neighbours are counted within 1.32 times the cation's usual distance to its three nearest anions, and their means are over the cations. The mean bond length averages each kind of bond's median. The formation energy is from the elements' crystals and molecules, whose runs had their own cutoff and k-meshes, with no correction. The electrons' responses are plain r²SCAN's. The spectrum is of independent electrons on a finer mesh, with the empty bands raised by HSE06's shift. Tauc's line is fitted where α is 30,000 to 200,000 per cm, and no gap is given where it ends well below the cells' lowest transitions. The index is at 633 nm, from ε∞ in a finite field, with that spectrum's dispersion.", "check_against_measurements": {"summary": "Against measurements on dense films and bulk glasses of oxides and oxynitrides, this method's mean error, and its root-mean-square error in a change, were: density 1% low and 5% (45 cases); Young's modulus 18% low and 21% (29 cases); index 1% high and 3% (34 cases); dielectric constant κ 3% low and 37% (76 cases); Tauc gap 13% low and 23% (31 cases, and 1 with no value). Over amorphous materials of all sorts, they were 1% high and 2% for 50 bond lengths, and 1% high and 13% for 53 coordination numbers. No formation energy or thermal conductivity was compared.", "properties": {"density": {"bar": "met", "least_change_taken_as_resolved": "12%"}, "Young's modulus": {"bar": "missed, with an error in a change of 21% (23% among films), against a bar of 11% and 64% for predicting no change", "least_change_taken_as_resolved": "26%"}, "refractive index": {"bar": "missed, with an error in a change of 4.1% among films, against a bar of 3.5% and 19% for predicting no change", "least_change_taken_as_resolved": "7%"}, "dielectric constant κ": {"bar": "missed, with an error in a change of 37% (45% among films), against a bar of 15% and 90% for predicting no change", "least_change_taken_as_resolved": "45%"}, "Tauc gap": {"bar": "missed, with an error in a change of 23%, against a bar of 9% and 39% for predicting no change", "least_change_taken_as_resolved": "26%"}, "mean bond length": {"bar": "missed, with an error in a change of 2.7% among films, against a bar of 2% and 22% for predicting no change", "least_change_taken_as_resolved": "4%"}, "mean coordination number": {"bar": "missed, with an error in a change of 13% (15% among films), against a bar of 10% and 69% for predicting no change", "least_change_taken_as_resolved": "17%"}}}, "atoms_in_the_cell": {"Al": 13, "O": 66, "Si": 18, "Y": 7}, "density_g_per_cm3": 3.119, "youngs_modulus_gpa": 83.873, "mean_coordination": 4.5, "mean_bond_length_angstrom": 1.852, "formation_energy_ev_per_atom": -3.197, "bulk_modulus_gpa": 70.755, "shear_modulus_gpa": 32.198, "failures": [], "structure_from_the_learned_potential": {"cubic_cell_side_angstrom": 11.075, "positions_angstrom": {"Al": [[6.056, 6.744, 3.559], [3.772, 2.172, 1.095], [0.92, 3.375, 6.232], [10.145, 7.61, 8.005], [6.867, 8.313, 1.129], [10.592, 1.089, 10.449], [4.352, 5.047, 2.211], [0.796, 2.879, 0.629], [7.33, 4.084, 8.994], [4.787, 0.584, 9.442], [2.14, 7.774, 6.882], [7.049, 1.096, 4.682], [6.229, 2.604, 0.508]], "O": [[3.181, 9.649, 4.009], [5.157, 3.803, 5.849], [5.898, 4.958, 3.589], [2.532, 2.941, 6.807], [10.641, 2.245, 6.376], [6.436, 0.183, 8.873], [1.549, 0.624, 7.174], [9.258, 10.989, 1.915], [2.315, 8.487, 10.932], [7.594, 3.53, 10.775], [11.024, 1.649, 8.904], [1.574, 8.669, 2.323], [5.872, 5.007, 9.054], [10.139, 2.784, 0.013], [8.626, 4.679, 8.007], [9.753, 4.442, 5.405], [1.521, 10.149, 9.054], [8.699, 3.51, 2.174], [7.352, 5.25, 5.749], [0.969, 4.814, 10.765], [2.539, 3.101, 0.091], [4.521, 6.798, 2.673], [9.701, 9.151, 3.688], [4.864, 1.944, 10.582], [8.738, 8.446, 8.382], [3.592, 5.544, 0.493], [0.51, 3.632, 2.167], [0.873, 5.075, 6.481], [8.69, 1.297, 7.889], [6.006, 9.677, 1.675], [2.273, 9.565, 6.437], [0.191, 7.016, 0.844], [2.647, 2.232, 2.569], [4.013, 1.391, 8.083], [11.025, 9.558, 0.569], [9.775, 6.575, 6.497], [3.129, 4.916, 9.127], [10.704, 6.598, 9.322], [2.978, 7.923, 8.542], [10.501, 10.681, 7.224], [6.68, 1.154, 1.279], [6.567, 2.679, 8.245], [9.296, 11.0, 10.419], [4.853, 9.572, 6.187], [0.856, 1.1, 0.567], [4.992, 3.478, 1.5], [0.535, 8.458, 7.54], [1.058, 3.164, 4.503], [4.114, 0.469, 1.612], [8.757, 0.668, 4.317], [7.361, 2.864, 4.585], [6.076, 7.563, 5.057], [5.876, 0.392, 3.647], [6.631, 0.775, 6.322], [6.198, 7.784, 10.675], [2.801, 4.823, 3.125], [10.775, 6.13, 3.86], [3.662, 7.251, 5.999], [0.117, 0.409, 3.583], [4.101, 10.068, 9.716], [1.199, 7.233, 5.439], [3.512, 0.706, 5.549], [8.573, 8.71, 0.705], [9.495, 5.288, 0.31], [5.688, 7.699, 7.79], [7.324, 7.188, 2.439]], "Si": [[10.841, 5.938, 10.727], [0.028, 6.031, 5.456], [1.045, 8.425, 0.841], [3.535, 10.165, 5.481], [8.788, 5.16, 6.48], [0.959, 10.151, 7.478], [1.816, 3.522, 3.146], [10.275, 1.202, 7.556], [9.744, 10.739, 3.465], [2.63, 4.653, 10.614], [6.411, 4.146, 4.938], [2.734, 9.22, 9.523], [9.456, 10.059, 0.62], [5.136, 7.951, 6.282], [7.11, 1.214, 7.757], [5.704, 0.119, 2.076], [8.991, 3.752, 0.654], [2.897, 1.374, 6.903]], "Y": [[1.975, 11.05, 2.549], [4.67, 6.656, 9.618], [9.544, 7.344, 2.624], [6.962, 9.056, 9.008], [4.515, 3.654, 7.83], [9.803, 2.758, 3.978], [2.671, 7.383, 3.766]]}}, "structure_relaxed_by_dft": {"cubic_cell_side_angstrom": 11.051, "positions_angstrom": {"Al": [[6.054, 6.734, 3.56], [3.766, 2.172, 1.096], [0.907, 3.384, 6.236], [10.128, 7.585, 7.979], [6.841, 8.272, 1.139], [10.576, 1.087, 10.414], [4.357, 5.048, 2.208], [0.796, 2.878, 0.618], [7.311, 4.08, 8.982], [4.776, 0.578, 9.423], [2.139, 7.744, 6.854], [7.029, 1.088, 4.677], [6.218, 2.597, 0.515]], "O": [[3.183, 9.63, 3.982], [5.128, 3.794, 5.845], [5.876, 4.948, 3.587], [2.515, 2.943, 6.813], [10.614, 2.234, 6.34], [6.427, 0.177, 8.87], [1.54, 0.616, 7.148], [9.243, 10.955, 1.91], [2.311, 8.453, 10.905], [7.575, 3.515, 10.753], [11.015, 1.656, 8.872], [1.537, 8.655, 2.323], [5.851, 4.995, 9.042], [10.116, 2.768, 0.007], [8.611, 4.677, 8.005], [9.738, 4.435, 5.403], [1.502, 10.117, 9.031], [8.681, 3.496, 2.173], [7.331, 5.239, 5.738], [0.959, 4.779, 10.736], [2.544, 3.089, 0.089], [4.532, 6.803, 2.661], [9.699, 9.129, 3.691], [4.857, 1.935, 10.561], [8.728, 8.416, 8.381], [3.573, 5.536, 0.502], [0.516, 3.636, 2.154], [0.853, 5.082, 6.511], [8.677, 1.303, 7.882], [5.986, 9.642, 1.679], [2.273, 9.539, 6.408], [0.195, 6.985, 0.835], [2.646, 2.245, 2.57], [4.006, 1.369, 8.056], [10.984, 9.517, 0.529], [9.742, 6.571, 6.474], [3.114, 4.913, 9.101], [10.7, 6.577, 9.286], [2.967, 7.899, 8.513], [10.471, 10.651, 7.184], [6.666, 1.145, 1.291], [6.553, 2.674, 8.234], [9.265, 10.989, 10.384], [4.848, 9.566, 6.172], [0.858, 1.096, 0.566], [4.987, 3.481, 1.495], [0.535, 8.43, 7.504], [1.058, 3.202, 4.506], [4.099, 0.469, 1.618], [8.727, 0.662, 4.311], [7.334, 2.851, 4.58], [6.099, 7.562, 5.053], [5.848, 0.374, 3.657], [6.624, 0.765, 6.317], [6.17, 7.741, 10.669], [2.801, 4.84, 3.12], [10.746, 6.099, 3.842], [3.671, 7.24, 5.977], [0.112, 0.442, 3.575], [4.087, 10.042, 9.702], [1.205, 7.203, 5.407], [3.492, 0.722, 5.515], [8.525, 8.696, 0.675], [9.464, 5.271, 0.286], [5.687, 7.698, 7.785], [7.329, 7.157, 2.44]], "Si": [[10.815, 5.916, 10.692], [0.021, 6.011, 5.442], [1.036, 8.402, 0.832], [3.533, 10.154, 5.455], [8.766, 5.152, 6.475], [0.954, 10.117, 7.444], [1.814, 3.54, 3.144], [10.257, 1.197, 7.528], [9.725, 10.718, 3.465], [2.622, 4.642, 10.59], [6.386, 4.131, 4.933], [2.723, 9.194, 9.498], [9.423, 10.036, 0.604], [5.144, 7.947, 6.272], [7.097, 1.208, 7.753], [5.684, 0.109, 2.082], [8.969, 3.738, 0.649], [2.883, 1.376, 6.88]], "Y": [[1.976, 11.039, 2.558], [4.653, 6.651, 9.596], [9.541, 7.327, 2.62], [6.972, 9.032, 9.036], [4.495, 3.643, 7.831], [9.786, 2.743, 3.971], [2.67, 7.372, 3.742]]}}, "run_times": ["melt and quench on the learned potential PET-MAD-S 1.6 (with VASP's single points, to correct its pressure), 6 runs (96 to 104 atoms): 6,564 to 12,192 s each on 4 vCPUs (AMD EPYC).", "r²SCAN+rVV10 relaxation in VASP, 6 runs (96 to 104 atoms): 271 to 1,987 s each on 16 vCPUs (AMD EPYC, Intel Xeon).", "r²SCAN response to a field in VASP, 4 runs (96 to 101 atoms): 727 to 1,194 s each on 16 vCPUs (AMD EPYC, Intel Xeon).", "r²SCAN+rVV10 force constants in VASP, 4 runs (96 to 101 atoms): 433 to 777 s each on 16 vCPUs (AMD EPYC, Intel Xeon).", "r²SCAN+rVV10 elastic constants in VASP, 6 runs (96 to 104 atoms): 710 to 989 s each on 16 vCPUs (AMD EPYC, Intel Xeon).", "HSE06 levels in VASP, 4 runs (96 to 101 atoms): 114 to 205 s each on 16 vCPUs (AMD EPYC, Intel Xeon).", "r²SCAN optical spectrum in VASP, 4 runs (96 to 101 atoms): 350 to 706 s each on 16 vCPUs (AMD EPYC, Intel Xeon)."]}